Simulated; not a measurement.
{"material": "amorphous Hf₅₈Sr₂₉Al₇Zr₆ oxide", "family": "amorphous high-κ oxides", "design": {"base": "Hf", "second": "Al", "second_percent": 7, "third": "Zr", "third_percent": 6, "fourth": "Sr", "fourth_percent": 29, "nitrogen": 0}, "nominal_atomic_percent": {"Al": 2.62, "Hf": 21.68, "O": 62.62, "Sr": 10.84, "Zr": 2.24}, "method": "One cell of this glass, which learned potentials quenched from the melt and DFT then relaxed. One cell's values scatter about the glass's. Springs kept the hot anions from pairing. So fast a quench leaves more disorder than a real glass has, and the composition may really crystallise or unmix. VASP then calculated the cells in r²SCAN+rVV10 at one k-point, without spin. A learned potential proposes how the ions follow a strain or a field, and directions in which it slides are pinned. That can leave one cell's modulus a fifth too high. The moduli are Voigt's averages, an upper bound. Neighbours are counted within 1.32 times the cation's usual distance to its three nearest anions, and their means are over the cations. The mean bond length averages each kind of bond's median. The formation energy is from the elements' crystals and molecules, with no correction. The electrons' responses are plain r²SCAN's. The spectrum is of independent electrons on a finer mesh, with the empty bands raised by HSE06's shift. Tauc's line is fitted where α is 30,000 to 200,000 per cm, and no gap is given where it ends well below the cells' lowest transitions. The index is at 633 nm, from ε∞ in a finite field, with that spectrum's dispersion.", "check_against_measurements": {"summary": "Against measurements on dense films and bulk glasses of oxides and oxynitrides, this method's mean error, and its root-mean-square error in a change, were: density 1% low and 5% (45 cases); Young's modulus 18% low and 21% (29 cases); index 1% high and 3% (34 cases); dielectric constant κ 3% low and 37% (76 cases); Tauc gap 13% low and 23% (31 cases, and 1 with no value). Over amorphous materials of all sorts, they were 1% high and 2% for 50 bond lengths, and 1% high and 13% for 53 coordination numbers. No formation energy or thermal conductivity was compared.", "properties": {"density": {"bar": "met", "least_change_taken_as_resolved": "12%"}, "Young's modulus": {"bar": "missed, with an error in a change of 21% (23% among films), against a bar of 11% and 64% for predicting no change", "least_change_taken_as_resolved": "26%"}, "refractive index": {"bar": "missed, with an error in a change of 4.1% among films, against a bar of 3.5% and 19% for predicting no change", "least_change_taken_as_resolved": "7%"}, "dielectric constant κ": {"bar": "missed, with an error in a change of 37% (45% among films), against a bar of 15% and 90% for predicting no change", "least_change_taken_as_resolved": "57%"}, "Tauc gap": {"bar": "missed, with an error in a change of 23%, against a bar of 9% and 39% for predicting no change", "least_change_taken_as_resolved": "26%"}, "mean bond length": {"bar": "missed, with an error in a change of 2.7% among films, against a bar of 2% and 22% for predicting no change", "least_change_taken_as_resolved": "4%"}, "mean coordination number": {"bar": "missed, with an error in a change of 13% (15% among films), against a bar of 10% and 69% for predicting no change", "least_change_taken_as_resolved": "17%"}}}, "atoms_in_the_cell": {"Al": 2, "Hf": 21, "O": 62, "Sr": 11, "Zr": 3}, "density_g_per_cm3": 7.088, "youngs_modulus_gpa": 93.877, "mean_coordination": 6.081, "mean_bond_length_angstrom": 2.225, "formation_energy_ev_per_atom": -3.567, "static_dielectric_constant": 15.634, "refractive_index": 1.95, "tauc_gap_ev": 5.299, "bulk_modulus_gpa": 86.97, "shear_modulus_gpa": 35.557, "electronic_dielectric_constant": 3.694, "hse06_gap_between_levels_at_gamma_ev": 4.931, "failures": [], "structure_from_the_learned_potential": {"cubic_cell_side_angstrom": 11.263, "positions_angstrom": {"Al": [[8.986, 1.189, 5.552], [6.864, 9.148, 2.077]], "Hf": [[5.933, 1.241, 1.981], [6.062, 2.143, 7.882], [3.8, 0.049, 7.444], [1.599, 8.07, 1.687], [8.762, 8.973, 5.223], [3.252, 8.135, 5.891], [1.236, 3.093, 1.405], [9.738, 8.917, 1.931], [10.349, 8.232, 8.635], [9.387, 1.926, 8.223], [2.333, 8.469, 9.192], [5.943, 8.756, 7.763], [8.29, 3.544, 3.401], [2.353, 5.914, 10.848], [7.371, 3.395, 11.048], [4.45, 9.455, 0.094], [10.959, 4.174, 9.378], [9.818, 5.274, 1.152], [1.332, 5.857, 7.147], [10.657, 1.088, 2.91], [10.502, 6.574, 4.206]], "O": [[8.849, 8.744, 9.68], [9.866, 8.991, 6.917], [10.842, 2.143, 9.576], [5.851, 8.018, 1.175], [3.134, 9.355, 1.628], [8.047, 9.371, 0.806], [7.923, 4.386, 1.572], [9.674, 2.307, 4.37], [0.459, 5.504, 5.301], [9.643, 5.125, 3.215], [2.636, 6.212, 1.611], [1.939, 3.833, 3.11], [6.004, 9.112, 9.968], [4.311, 1.411, 8.898], [5.992, 10.532, 2.603], [8.915, 6.852, 5.374], [0.629, 0.572, 4.348], [7.28, 4.579, 4.654], [9.659, 3.784, 7.817], [1.254, 7.655, 10.924], [5.915, 3.933, 7.116], [2.49, 6.335, 8.814], [1.555, 8.003, 7.022], [2.993, 10.127, 10.134], [5.831, 3.288, 9.655], [11.175, 6.85, 2.219], [9.057, 7.024, 0.677], [7.748, 1.846, 9.303], [7.897, 8.436, 3.299], [4.998, 0.357, 0.243], [6.93, 8.899, 5.971], [3.789, 7.587, 10.571], [6.723, 5.669, 10.742], [7.637, 1.672, 0.739], [6.97, 7.148, 8.505], [0.616, 4.721, 0.003], [5.497, 3.069, 0.944], [10.442, 8.651, 3.985], [4.514, 5.451, 3.636], [2.291, 7.729, 3.94], [4.765, 1.451, 6.333], [0.541, 9.497, 9.02], [3.589, 10.075, 5.456], [10.297, 0.968, 6.744], [4.978, 7.371, 6.47], [1.045, 1.121, 1.761], [1.166, 4.046, 7.95], [2.912, 5.851, 5.865], [1.97, 0.607, 7.238], [10.54, 3.025, 1.843], [0.252, 9.468, 1.258], [7.785, 1.798, 6.672], [4.37, 1.568, 3.137], [10.864, 6.241, 8.477], [2.305, 2.271, 11.145], [5.972, 10.801, 7.718], [3.71, 4.506, 10.731], [3.804, 9.124, 7.853], [9.277, 4.331, 10.606], [9.59, 10.883, 2.299], [8.598, 10.923, 4.922], [7.011, 1.994, 3.577]], "Sr": [[6.393, 6.808, 4.505], [0.909, 2.434, 6.002], [8.011, 5.271, 7.002], [7.468, 11.015, 10.429], [5.145, 3.292, 4.763], [2.767, 11.161, 3.253], [5.145, 5.565, 1.272], [5.01, 5.498, 8.772], [0.993, 0.148, 10.68], [6.105, 11.112, 5.046], [0.532, 10.288, 6.207]], "Zr": [[4.238, 2.363, 10.707], [7.363, 7.574, 10.645], [2.601, 5.66, 3.786]]}}, "structure_relaxed_by_dft": {"cubic_cell_side_angstrom": 11.222, "positions_angstrom": {"Al": [[8.957, 1.187, 5.521], [6.826, 9.106, 2.074]], "Hf": [[5.926, 1.235, 1.965], [6.031, 2.131, 7.855], [3.779, 0.037, 7.423], [1.593, 8.046, 1.698], [8.732, 8.941, 5.203], [3.241, 8.086, 5.883], [1.228, 3.075, 1.406], [9.694, 8.868, 1.914], [10.306, 8.199, 8.615], [9.349, 1.894, 8.189], [2.318, 8.444, 9.168], [5.93, 8.737, 7.738], [8.262, 3.523, 3.371], [2.349, 5.9, 10.814], [7.35, 3.394, 10.989], [4.439, 9.435, 0.1], [10.925, 4.132, 9.353], [9.795, 5.255, 1.151], [1.317, 5.834, 7.139], [10.603, 1.079, 2.891], [10.472, 6.545, 4.195]], "O": [[8.811, 8.755, 9.646], [9.822, 8.958, 6.898], [10.788, 2.106, 9.561], [5.823, 7.977, 1.164], [3.123, 9.328, 1.624], [7.991, 9.337, 0.796], [7.893, 4.379, 1.56], [9.652, 2.312, 4.355], [0.472, 5.458, 5.284], [9.617, 5.098, 3.209], [2.617, 6.182, 1.615], [1.925, 3.804, 3.127], [5.972, 9.079, 9.918], [4.282, 1.412, 8.861], [5.938, 10.477, 2.6], [8.886, 6.821, 5.359], [0.619, 0.559, 4.326], [7.261, 4.559, 4.631], [9.644, 3.751, 7.779], [1.235, 7.626, 10.874], [5.892, 3.92, 7.074], [2.5, 6.315, 8.778], [1.537, 7.969, 7.013], [3.003, 10.11, 10.07], [5.797, 3.29, 9.609], [11.126, 6.822, 2.202], [9.028, 7.012, 0.666], [7.711, 1.869, 9.281], [7.879, 8.395, 3.276], [4.999, 0.348, 0.232], [6.894, 8.894, 5.94], [3.761, 7.566, 10.549], [6.707, 5.631, 10.692], [7.626, 1.666, 0.749], [6.97, 7.13, 8.469], [0.605, 4.709, 0.012], [5.483, 3.055, 0.946], [10.41, 8.62, 3.967], [4.497, 5.445, 3.629], [2.246, 7.71, 3.929], [4.734, 1.447, 6.306], [0.529, 9.475, 8.992], [3.573, 10.034, 5.441], [10.271, 0.957, 6.705], [4.979, 7.329, 6.455], [1.04, 1.113, 1.758], [1.191, 4.02, 7.943], [2.909, 5.847, 5.86], [1.953, 0.607, 7.22], [10.488, 3.021, 1.826], [0.258, 9.44, 1.251], [7.759, 1.781, 6.65], [4.359, 1.576, 3.122], [10.816, 6.204, 8.45], [2.278, 2.267, 11.093], [5.963, 10.788, 7.713], [3.697, 4.483, 10.691], [3.798, 9.075, 7.815], [9.24, 4.323, 10.556], [9.539, 10.837, 2.26], [8.579, 10.887, 4.875], [6.995, 1.964, 3.577]], "Sr": [[6.382, 6.779, 4.485], [0.919, 2.441, 5.957], [7.996, 5.245, 6.98], [7.445, 10.974, 10.374], [5.117, 3.288, 4.747], [2.766, 11.121, 3.25], [5.135, 5.527, 1.273], [4.981, 5.482, 8.716], [0.981, 0.146, 10.638], [6.08, 11.088, 5.014], [0.533, 10.247, 6.178]], "Zr": [[4.216, 2.366, 10.659], [7.333, 7.552, 10.612], [2.579, 5.635, 3.783]]}}, "run_times": ["melt and quench on the learned potential PET-MAD-S 1.6, 6 runs (99 atoms): 5,068 to 9,404 s each on 4 vCPUs (AMD EPYC).", "r²SCAN+rVV10 relaxation in VASP, 6 runs (99 atoms): 296 to 876 s each on 16 vCPUs (Intel Xeon).", "r²SCAN response to a field in VASP, 4 runs (99 atoms): 1,063 to 2,208 s each on 16 vCPUs (AMD EPYC, Intel Xeon).", "r²SCAN+rVV10 force constants in VASP, 4 runs (99 atoms): 780 to 1,617 s each on 16 vCPUs (AMD EPYC).", "r²SCAN+rVV10 elastic constants in VASP, 6 runs (99 atoms): 918 to 1,954 s each on 16 vCPUs (AMD EPYC, Intel Xeon).", "HSE06 levels in VASP, 4 runs (99 atoms): 208 to 279 s each on 16 vCPUs (AMD EPYC, Intel Xeon).", "r²SCAN optical spectrum in VASP, 4 runs (99 atoms): 511 to 1,032 s each on 16 vCPUs (AMD EPYC, Intel Xeon)."]}